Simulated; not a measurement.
{"formula": "YPd2Pb", "space_group": "Fm-3m", "property": "phonon-limited electrical resistivity", "method": {"name": "An attempt at harmonic phonons and their coupling to the electrons by linear response in PBEsol, with spin–orbit coupling, and then at the Boltzmann equation, whose result our own script scales to the converged plasma energy", "program": "dft", "known_error": "In our tests on 16 heavy metals it gave 0.6 to 1.3 times the measured resistivities, and typically 0.85 times. Those runs had passed the checks that this one failed."}, "notes": ["The second relaxation has no spin–orbit coupling.", "It's in PBEsol since the DFT code's linear response in r²SCAN doesn't take spin–orbit coupling."], "caution": "Some of these results are doubtful; see the notes after them.", "structure": {"cell": {"a": 6.842}, "sites": [["Y", "4a", 0, 0, 0], ["Pd", "8c", 0.25, 0.25, 0.25], ["Pb", "4b", 0.5, 0.5, 0.5]], "relaxed_in": "r²SCAN", "starting_structure": "a measured one from the Crystallography Open Database"}, "values": {"resistivity_300K_microohm_cm": null}, "measured": ["The measured resistivity is 74.38 μΩ cm, of which 17.93 μΩ cm remains at 5 K, at 300 K, by a four-probe measurement, on a slice of an ingot (Johnson, thesis, 1984).", "A measured resistivity includes scattering by defects, and in a magnet by spins."], "ground_state": {"method": "r²SCAN", "program": "dft", "energy_above_hull_meV_per_atom": 11, "magnetic_order": "none"}, "notes_on_the_results": {"notes": ["No value is given. In PBEsol it has an imaginary harmonic phonon, of 2.5i meV at q = (0.67, 0.67, 0) in the reciprocal axes of the cell that is given. The crystal may distort, or be held by its atoms' own motion, or the functional may be wrong. A mode this small can also come from too few k-points. In that phonon, Pd has 75% of the atoms' mean square displacement, Pb 13% and Y 12%. Of the mean square motion between Pd and its nearest neighbours (Y and Pb), 6% is along the bonds and the rest across them.", "The run's numbers follow all the same. They may be far off.", "The DFT code relaxed the crystal again in PBEsol, where its volume is 2.6% smaller. Linear response gave its harmonic phonons and their coupling to the electrons, with spin–orbit coupling, on a mesh that stands for a supercell 12 Å wide. The electrons' smearing of 0.4 eV, with which the phonons were calculated, can hide a weak charge-density wave.", "By the Boltzmann equation, phonons give a perfect crystal 61.3 μΩ cm at 300 K.", "Carriers, in PBEsol: a plasma energy of 4.48 eV, 0.49 states per eV per atom at the Fermi level, and a root mean square speed of 0.55 × 10⁶ m/s.", "Scattering: λ = 1.05, and λ_tr = 1.12 with each collision counted by how much it turns the current. Half of λ_tr comes from phonons under 5.0 meV. The lifetime, by Drude's formula, is 3.98 fs.", "In μΩ cm, the resistivity is 1207 λ_tr over the square of the plasma energy in eV, times 0.99 for how fully 300 K excites the phonons, and times 0.92 for the rest: the current favours the states that scatter least, and the bands change within kT of the Fermi level. With only the temperature and the phonons' excitation changed, as in Ziman's formula, it rises by 0.338% per K at 300 K, and falls to 14 μΩ cm at 77 K, where that formula errs high.", "The mean free path, weighted by the current, is 3.07 nm. A square wire 8 nm wide would have 82.2 μΩ cm, if its walls scatter every electron diffusely.", "By Drude's formula, the resistivity is scaled from the plasma energy on the Fermi surface's mesh to the converged one. The mean free path isn't scaled, and its change with the mesh isn't given. With an eighth of the points on the mesh for the Fermi surface, the resistivity comes out within 1%, and the wire's differs by 2%. The full mesh's density of states is within 3% of the converged one. These numbers are from a first run, since a second, on a wider mesh of phonons, gave none. The phonons were calculated directly at only some of the wavevectors that would double the primitive cell, so an instability there could be missed. They are only interpolated at q = (0.5, 0.5, 0.5) in the reciprocal axes of the cell that is given. The usual correction of the interpolated phonons, from the Fermi surface's mesh, couldn't be had, so they are interpolated plainly, which can put λ a fifth or more off."]}, "run_times": {"this_property": ["PBEsol single point (4 atoms, 5×5×5 k-mesh): 2 s on 4 vCPUs (Intel Xeon Platinum 8375C).", "PBEsol relaxation, 2 runs (4 atoms): 5 s (8×8×8 k-mesh, 5 steps) and 14 s (14×14×14 k-mesh, 4 steps) on 4 vCPUs (AMD EPYC).", "PBEsol+SOC DFPT electron–phonon coupling with its ground state, Boltzmann resistivity and Eliashberg equations (4 atoms, 432 k-points, 16-point q-mesh, 16,000-point fine k- and q-mesh): 15 min on 60 vCPUs (Intel Xeon).", "PBEsol+SOC DFPT electron–phonon coupling with its ground state, Boltzmann resistivity and Eliashberg equations, stopped early after an imaginary phonon (4 atoms, 9×9×9 k-mesh, 3×3×3 q-mesh): 8.9 min on 60 vCPUs (Intel Xeon).", "Together these used 24 vCPU-hours."]}}